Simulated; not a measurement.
{"formula": "TlYMnSe3", "space_group": "Cmcm", "property": "relaxed structure and formation energy", "method": {"name": "r²SCAN+rVV10", "program": "our DFT code"}, "notes": ["A learned potential took the relaxation's first steps, and DFT finished it. No distortion of lower symmetry was looked for, except any that an order of spins or orbitals brings, so the crystal may be unstable against one.", "The values with spin–orbit coupling rest on a further run, with no atom moved and the spins started along c. All the others leave it out. In our tests on six compounds, our DFT code and VASP differed by 0.01 eV per atom on average in the coupling's effect on the formation energy.", "The hull is built from a list of measured and predicted phases of these elements, in the same method. Most of those were relaxed by a learned potential and then loosely by DFT, which in a few left the potential's cell as it was.", "In our tests the cohesive energies of 22 transition metals missed by 0.4 eV per atom on average, and a compound carries its elements' errors in proportion.", "Without spin–orbit coupling, which lowers free atoms of Tl, Pb, Bi and Po, the cohesive energy is too high.", "A label such as Se1 counts that element's sites, in the structure's order.", "Our list of phases has no other structure of this formula, so none was compared.", "Its gap is called direct or indirect in the zone of the magnetic cell, which is twice as large as the crystal's primitive cell and folds its bands.", "Without a U, the gap in r²SCAN+rVV10 of a compound with moments on an open d shell can be several times too narrow.", "r²SCAN+rVV10 can choose the wrong magnetic order, or give one to a crystal that really has none."], "structure": {"cell": {"a": 4.124, "b": 14.249, "c": 10.983}, "sites": [["Tl", "4c", 0, 0.2539, 0.25], ["Y", "4a", 0, 0, 0], ["Mn", "4c", 0, 0.5433, 0.25], ["Se", "4c", 0, 0.9379, 0.25], ["Se", "8f", 0, 0.3672, 0.5567]], "relaxed_in": "r²SCAN+rVV10", "before_relaxation": {"source": "a calculated one from the Alexandria database", "space_group": "Cmcm", "cell": {"a": 4.168, "b": 14.772, "c": 11.056}, "sites": [["Tl", "4c", 0, 0.2491, 0.25], ["Y", "4a", 0, 0, 0], ["Mn", "4c", 0, 0.5379, 0.25], ["Se", "4c", 0, 0.9354, 0.25], ["Se", "8f", 0, 0.3722, 0.5604]]}}, "values": {"formation_energy_eV_per_atom": -1.348, "energy_above_hull_meV_per_atom": 34, "cohesive_energy_eV_per_atom": 4.39, "band_gap_eV": 1.81, "gap_is_direct": false, "least_direct_gap_eV": 1.9, "density_g_per_cm3": 6.02, "volume_Å3_per_atom": 26.89, "magnetic_order": "antiferromagnetic", "kind_of_order_is_decided_in_this_method": true, "net_moment_μB_per_formula_unit": 0.0, "formation_energy_with_spin_orbit_eV_per_atom": -1.32, "band_gap_with_spin_orbit_eV": 1.75, "dimensions_of_bonding": 3, "is_polar": false, "nearest_neighbours_Å": {"Mn–Se": 2.48, "Y–Se": 2.87, "Tl–Se": 3.34}, "neighbours": {"Tl": "8 Se (2 at 3.34, 4 at 3.43 and 2 at 3.73 Å) and 2 Mn at 3.64 Å", "Y": "6 Se (4 at 2.87 and 2 at 2.88 Å) [YSe₆ octahedron]", "Mn": "4 Se (2 at 2.48 and 2 at 2.55 Å), 4 Y at 3.49 Å and 2 Tl at 3.64 Å [MnSe₄ tetrahedron, angles 108 to 118°]", "Se1": "2 Mn at 2.55 Å (108° apart), 2 Y at 2.88 Å and 2 Tl at 3.34 Å", "Se2": "1 Mn at 2.48 Å, 2 Y at 2.87 Å and 3 Tl (2 at 3.43 and 1 at 3.73 Å)"}, "lowest_mixture_of_other_formulas": [{"formula": "TlYSe2", "space_group": "R-3m", "share_of_atoms": 0.667, "formation_energy_eV_per_atom": -1.608, "structure_is_from": "the Materials Project"}, {"formula": "MnSe", "space_group": "P6_3/mmc", "share_of_atoms": 0.333, "formation_energy_eV_per_atom": -0.93, "structure_is_from": "the Materials Project"}], "energy_above_that_mixture_meV_per_atom": 34}, "notes_on_the_results": {"notes": ["Through its 8 Se, Tl shares faces with 2 Tl, edges with 4 Tl, 6 Y and 3 Mn, and corners with 4 Y and 4 Mn. Through its 6 Se, Y shares edges with 6 Tl, 2 Y and 4 Mn, and corners with 4 Tl and 2 Y (Y–Se–Y 144°). Through its 4 Se, Mn shares edges with 3 Tl and 4 Y, and corners with 4 Tl and 2 Mn (Mn–Se–Mn 108°).", "The formation energy is relative to hcp Tl, hcp Y (ferromagnetic in r²SCAN+rVV10, unlike the real metal; the moments lower that metal by about 40 meV per Y atom), antiferromagnetic δ-Mn (lower in r²SCAN+rVV10 than its usual form) and trigonal Se."], "on_the_method": {"known_error": "On compounds with a large volume per atom in our tests, it missed measured formation enthalpies by 0.06 eV per atom and volumes by 1.7% on average. Its competing phases and elements may have used any of our builds. Put on one zero, their energies agreed within 0.13 meV per atom in nine of ten, but about one magnetic run in fifty ended in another state."}}, "run_times": {"relaxation_and_ground_state": ["The learned potential PET-OMat, first guess at the structure, which DFT may not use (12 atoms): 10 s on 4 vCPUs (AMD EPYC).", "Our DFT code, r²SCAN+rVV10 single point, 8 runs (spin-polarised): from 8 s (12 atoms, 30 k-points, light settings) to 27 s (12 atoms, 48 k-points, light settings) on 4 vCPUs, summing to 2.5 min.", "Our DFT code, r²SCAN+rVV10 single point, 5 runs (24 atoms, spin-polarised, light settings): from 7 s (12 k-points) to 34 s (24 k-points) on 16 vCPUs, summing to 84 s.", "Our DFT code, r²SCAN+rVV10 relaxation, 4 runs (spin-polarised): from 18 s (12 atoms, 48 k-points, 7 steps) to 42 s (24 atoms, 72 k-points, 2 steps) on 16 vCPUs, summing to 1.8 min.", "Our DFT code, r²SCAN+rVV10 single point with band energies, 4 runs (24 atoms, spin-polarised): from 19 s (12 k-points, bands at 16 k-points) to 2.0 min (72 k-points, bands at 70 k-points) on 16 vCPUs, summing to 3.7 min.", "Our DFT code, r²SCAN+rVV10+SOC single point with band energies (24 atoms, 12 k-points, bands at 16 k-points): 40 s on 16 vCPUs (AMD EPYC).", "Together these used 2.2 vCPU-hours."]}}